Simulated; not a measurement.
{"formula": "C6H6CdCl2N4", "space_group": "P2_1/c", "property": "relaxed structure and formation energy", "method": {"name": "r²SCAN+rVV10", "program": "dft", "known_error": "On molecular and organic crystals with hydrogen in our tests, none with a Hubbard U, it put 14 formation energies 0.1 eV per atom below their measured enthalpies, and made volumes 5% too small, on average. Its competing phases and elements may have used any of our builds. Put on one zero, their energies agreed within 0.13 meV per atom in nine of ten, but about one magnetic run in fifty ended in another state."}, "notes": ["The hull is built from a list of measured and predicted phases of these elements, in the same method. Most of those were relaxed by a learned potential and then loosely by DFT, which in a few left the potential's cell as it was.", "The formation energy leaves out zero-point energy, which matters with so much hydrogen, and in our tests those of compounds rich in N–H bonds lay 0.06 to 0.19 eV per atom below their measured enthalpies.", "An organic compound can lie far above the hull and still keep, since its bonds change only over high barriers.", "The groups are judged by their atoms' distances, and leave out bonds to metals.", "A label such as C1 counts that element's sites, in the structure's order.", "The formation energy is relative to hcp Cd, graphite, N₂ molecules, H₂ molecules and Cl₂ molecules.", "Our list of phases has no other structure of this formula, so none was compared.", "The gap in r²SCAN+rVV10 is typically 20 to 30% too narrow, by our tests."], "values": {"formation_energy_eV_per_atom": -0.276, "energy_above_hull_meV_per_atom": 156, "cohesive_energy_eV_per_atom": 4.67, "band_gap_eV": 3.46, "gap_is_direct": false, "least_direct_gap_eV": 3.47, "density_g_per_cm3": 2.35, "volume_Å3_per_atom": 11.82, "magnetic_order": "none", "covalent_groups_of_non_metals_per_formula_unit": {"C6H6N4": 1}, "dimensions_of_bonding": 1, "is_polar": false, "nearest_neighbours_Å": {"N–H": 1.02, "C–H": 1.07, "C–N": 1.33, "H–Cl": 2.13, "Cd–N": 2.33}, "neighbours": {"Cd": "2 N at 2.33 and 2.34 Å and 4 Cl at 2.54 to 2.76 Å [CdN₂Cl₄ octahedron, angles 73 to 101°]", "C1, C2, C5 and C6": "1 H at 1.07 to 1.08 Å, 1 N at 1.36 to 1.37 Å and 1 C at 1.37 Å (N–C–C 106 to 109°)", "C3 and C4": "2 N at 1.33 to 1.35 Å and 1 C at 1.44 Å", "N1 and N3": "2 C at 1.33 to 1.36 Å (106° apart) and 1 Cd at 2.33 to 2.34 Å", "N2 and N4": "1 H at 1.02 to 1.03 Å and 2 C at 1.35 to 1.37 Å (C–N–C 108°)", "H1, H2, H5 and H6": "1 C at 1.07 to 1.08 Å", "H3": "1 N at 1.02 Å, facing 1 Cl at 2.51 Å (N–H···Cl 125°)", "H4": "1 N at 1.03 Å, facing 1 Cl at 2.13 Å (N–H···Cl 174°)", "Cl1": "1 H at 2.51 Å (bonded to another atom) and 2 Cd at 2.54 and 2.67 Å (Cd–Cl–Cd 98°)", "Cl2": "1 H at 2.13 Å (bonded to another atom) and 2 Cd at 2.63 and 2.76 Å (Cd–Cl–Cd 94°)"}, "shortest_distances_of_other_pairs_Å": {"Cd–Cd": 3.94}, "lowest_mixture_of_other_formulas": [{"formula": "Cd(NH3)2Cl2", "space_group": "C2/m", "share_of_atoms": 0.579, "formation_energy_eV_per_atom": -0.738, "structure_is_from": "the Materials Project"}, {"formula": "C", "share_of_atoms": 0.316}, {"formula": "N2", "space_group": "P4_2/mnm", "share_of_atoms": 0.105, "formation_energy_eV_per_atom": -0.047, "structure_is_from": "the Materials Project"}], "energy_above_that_mixture_meV_per_atom": 156}, "measured": ["Measured at an unlisted temperature: a = 14.977 Å, b = 8.777 Å, c = 7.160 Å and β = 97.90° (Liu and Liu, Acta Crystallographica E, 2016; COD 2241842). The relaxed volume is 3.7% smaller. In the measured cell, the relaxed fractional coordinates put every atom but H within 0.11 Å of its measured place, and every H within 0.28 Å. A measured place of H is often rough, above all where it was found with X-rays, which hardly see H and put it too near the atom that it is bonded to.", "Measured: volume 12.27 Å³/atom (296 K, diffraction)."], "structure": {"cell": {"a": 14.754, "b": 8.771, "c": 6.994, "beta": 97.07}, "sites": [["Cd", "4e", 0.2347, 0.1466, 0.0898], ["C", "4e", 0.0821, 0.6464, 0.4296], ["C", "4e", 0.0851, 0.6977, 0.9384], ["C", "4e", 0.2136, 0.7068, 0.5813], ["C", "4e", 0.3029, 0.6833, 0.6842], ["C", "4e", 0.4215, 0.5578, 0.8094], ["C", "4e", 0.4413, 0.7095, 0.8376], ["N", "4e", 0.1624, 0.5881, 0.5173], ["N", "4e", 0.1689, 0.6614, 0.0342], ["N", "4e", 0.3353, 0.5427, 0.7152], ["N", "4e", 0.3652, 0.7128, 0.258], ["H", "4e", 0.0274, 0.575, 0.3645], ["H", "4e", 0.0364, 0.6117, 0.8864], ["H", "4e", 0.1914, 0.5528, 0.0592], ["H", "4e", 0.3571, 0.5966, 0.257], ["H", "4e", 0.4631, 0.0405, 0.3508], ["H", "4e", 0.5011, 0.7327, 0.4063], ["Cl", "4e", 0.1301, 0.178, 0.373], ["Cl", "4e", 0.3345, 0.1417, 0.7807]], "relaxed_in": "r²SCAN+rVV10", "before_relaxation": {"source": "a measured one from the Crystallography Open Database", "space_group": "P2_1/c", "cell": {"a": 14.977, "b": 8.777, "c": 7.16, "beta": 97.9}, "sites": [["Cd", "4e", 0.2361, 0.1512, 0.0915], ["C", "4e", 0.0842, 0.6383, 0.4237], ["C", "4e", 0.0854, 0.7084, 0.9329], ["C", "4e", 0.212, 0.7008, 0.5758], ["C", "4e", 0.3014, 0.6809, 0.6799], ["C", "4e", 0.4183, 0.5601, 0.8068], ["C", "4e", 0.4364, 0.7096, 0.8338], ["N", "4e", 0.1636, 0.581, 0.5127], ["N", "4e", 0.1669, 0.6698, 0.0271], ["N", "4e", 0.3334, 0.5418, 0.7122], ["N", "4e", 0.3617, 0.7146, 0.2529], ["H", "4e", 0.0365, 0.5801, 0.3654], ["H", "4e", 0.0395, 0.6423, 0.8843], ["H", "4e", 0.1863, 0.5787, 0.0515], ["H", "4e", 0.3545, 0.6174, 0.2492], ["H", "4e", 0.4577, 0.0189, 0.3468], ["H", "4e", 0.4893, 0.7478, 0.3952], ["Cl", "4e", 0.1351, 0.1756, 0.3737], ["Cl", "4e", 0.3342, 0.1426, 0.7832]]}}, "notes_on_the_results": {"notes": ["DFT reaches this structure both by itself and after a learned potential has taken the relaxation's first steps. No distortion of lower symmetry was looked for, except any that an order of spins or orbitals brings, so the crystal may be unstable against one.", "Through its 2 N and 4 Cl, Cd shares edges with 2 Cd. That count leaves out C.", "The strongest bonds, judged by their lengths, form chains, and the shortest contact between those is H–Cl at 2.13 Å. Between atoms other than H it is N–Cl at 3.15 Å.", "The relaxed crystal is itself among the listed phases, and the Materials Project or the COD lists a sample in its space group.", "No moments survive from a start with parallel spins.", "The band gap is indirect, from the zone-boundary point k = (0.5, 0, −0.5) to a point near k = (0.3, 0, 0.27). At their nearest, the two edges' k-points lie 0.23 Å⁻¹ apart. The least direct gap lies at a point near k = (0.49, 0, −0.35). Here k is in the reciprocal axes of the conventional cell."]}, "run_times": {"relaxation_and_ground_state": ["The learned potential PET-MAD, first guess at the structure, which DFT may not use (76 atoms): 27 s on 4 vCPUs (AMD EPYC).", "r²SCAN+rVV10 single point, 2 runs (76 atoms, 12 k-points, spin-polarised): 16 to 19 s each on 16 vCPUs (AMD EPYC).", "r²SCAN+rVV10 relaxation, 4 runs (76 atoms): from 16 s (8 k-points, 5 steps) to 35 s (12 k-points, 10 steps) on 16 vCPUs (AMD EPYC), summing to 1.7 min.", "r²SCAN+rVV10 single point with band energies, 3 runs (76 atoms, 12 k-points): from 23 s (bands at 20 k-points) to 35 s (bands at 56 k-points) on 16 vCPUs (AMD EPYC), summing to 83 s.", "Together these used 61 vCPU-minutes."]}}